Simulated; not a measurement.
{"formula": "TiTaFe4", "space_group": "P-3m1", "property": "magnetocrystalline anisotropy and orbital moments", "method": {"name": "r²SCAN with spin–orbit coupling, in the projected form, by second variation, summed by tetrahedra, without the spins' canting", "program": "dft", "known_error": "On 20 ferromagnetic metals in our tests, given their measured structures and orders, it had the measured easy direction for 16 and the anisotropy constant within a factor of two for 10, but another order can reverse its sign. r²SCAN has no unique form for spins that can tilt. On 60 random magnets with small cells, in the DFT code but with smearing, older PAW data and coarser k-meshes, the spin–orbit part in its multicollinear form, which we trust less, differed from the projected form's by a median of 21%, and had the other sign for 6."}, "notes": ["With so heavy an element, second variation can be a third off a self-consistent result.", "The anisotropy is for 0 K, and includes the dipolar energy. We haven't tested the orbital moments against measurements.", "An element's sites are numbered as they come in the structure.", "The remaining notes are on the crystal's structure and ground state.", "r²SCAN puts the magnetic metals Cr, Fe and Co too low in energy beside many of their compounds, so one that has been made can seem unstable, most of all where that element is among its competing phases.", "A non-collinear magnetic order, of which none was calculated, may be lower.", "r²SCAN can give a metal moments that are too large, or that the real one lacks, and can choose the wrong order."], "structure": {"cell": {"a": 4.847, "c": 7.901}, "sites": [["Ti", "2d", "1/3", "2/3", 0.0578], ["Ta", "2d", "1/3", "2/3", 0.4397], ["Fe", "1a", 0, 0, 0], ["Fe", "1b", 0, 0, 0.5], ["Fe", "6i", 0.1687, 0.8313, 0.7506]], "relaxed_in": "r²SCAN", "starting_structure": "a calculated one from the Materials Project"}, "values": {"anisotropy_constant_MJ_per_m3": -3.1, "anisotropy_energy_meV_per_magnetic_atom": -0.39, "easy_plane_at_right_angles_to": "c", "direction_is_clear_of_the_k_point_error": true, "field_that_turns_it_out_of_the_plane_T": 6.9, "spin_magnetisation_T": 1.12, "orbital_moments_μB": {"spins along c": {"Ti": -0.012, "Ta": 0.026, "Fe1": 0.037, "Fe2": 0.077, "Fe3": 0.043}, "spins along a": {"Ti": -0.022, "Ta": 0.02, "Fe1": 0.047, "Fe2": 0.042, "Fe3": 0.05}}}, "ground_state": {"method": "r²SCAN", "program": "dft", "energy_above_hull_meV_per_atom": 11, "magnetic_order": "ferrimagnetic"}, "notes_on_the_results": {"notes": ["Spin–orbit coupling is added to the collinear state by second variation. In r²SCAN the spin moments within atomic spheres are Ti −0.98, Ta −0.32, Fe1 2.56, Fe2 2.56, Fe3 2.48 μB. The magnetic atoms are taken to be those of Fe1, Fe2 and Fe3.", "The spins lie in the plane at right angles to c. Along c they cost 0.389 meV per magnetic atom more, so K = −3.10 MJ/m³, to within about 0.36 from the k-points and how they are summed.", "In meV per magnetic atom, the energy along a less that along c is made of −0.301 from spin–orbit coupling in second variation with smearing, −0.089 from removing the smearing and +0.001 from the dipolar fields between the atoms (without a sample's shape). Half the change in each element's spin–orbit energy is Ti −0.013, Ta −0.236, Fe −0.082. That splits what two elements cause together equally between them, and would add up to the first part if second order were exact.", "Orbital moments are means over a site's atoms, projected on orthogonalised (Löwdin) atomic orbitals, in second variation, and positive where parallel to the atom's spin.", "As a magnet it has no easy axis, and so no magnetic hardness.", "The dipolar part is summed over the spin density of the run without spin–orbit coupling. It leaves out each atom's field on itself, taking an atom to be all the points that lie nearest to it.", "In its projected form, r²SCAN sees the spin density only along the direction that is being tested, so a tilt of the spins away from that direction has no exchange field. Symmetry lets the spins cant when they lie along some of these directions. The projected form leaves out the energy of that canting, which can exceed the whole anisotropy, and reverse its sign.", "The finest k-mesh has 7,776 points. The directions' energies are summed on it by tetrahedra, which have no smearing but converge more slowly with the k-mesh. The density, the spin and orbital moments and the elements' shares have a Gaussian smearing of 0.1 eV. The PAW data and the cutoff, of 561 eV, are the defaults of the DFT code."]}, "run_times": {"this_property": ["r²SCAN single point (12 atoms, 288 k-points, spin-polarised): 57 s on 4 vCPUs (Intel Xeon).", "NumPy and SciPy, dipolar sum over the spin density: 8 s on 4 vCPUs (Intel Xeon).", "r²SCAN single point with force-theorem magnetic anisotropy, continued from the converged state, 2 runs (12 atoms, 288 k-points, spin-polarised): 7.3 min (2,304-point k-mesh for the non-self-consistent bands) and 18 min (7,776-point k-mesh for the non-self-consistent bands) on 4 vCPUs (Intel Xeon).", "Together these used 1.8 vCPU-hours."]}}